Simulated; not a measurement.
{"formula": "Li4Sc3PuSe8", "space_group": "R-3m", "property": "magnetic ground state among collinear orders", "method": {"name": "r²SCAN", "program": "dft", "known_error": "On compounds of Ce, Yb and the actinides in our tests, it told rightly whether a magnet has a net moment or is an antiferromagnet in 29 of 41, and gave moments to 30 of 43 that have no magnetic order."}, "notes": ["The moments are spins alone, and a site's is that within a sphere whose radius is about 0.4 of its atom's shortest bond.", "The values with spin–orbit coupling rest on a further run, with no atom moved and the spins started along c. All the others leave it out. A small change in an actinide's spin doesn't show that the coupling matters little.", "A partly filled 5f shell has several states in r²SCAN, and a calculation can end in one that is up to 0.1 eV per atom above the lowest, with another gap and another ranking of the magnetic orders.", "The moments on plutonium are the spins alone, without the orbital moment, which opposes the spin and is usually as large or larger. The real moments on plutonium, and their order, may be quite different, or they may vanish. With five 5f electrons plutonium's real moment is about 1 μB at most, and with six it is zero, so a larger spin here doesn't mean a larger real moment.", "r²SCAN puts the filled 5f levels of plutonium too high and the empty ones too low, so the real gap may be much wider than r²SCAN's.", "With spin–orbit coupling a gap in r²SCAN is usually too narrow, so it needn't be nearer the real one than the gap without."], "caution": "Some of these results are doubtful; see the notes after them.", "structure": {"cell": {"a": 7.886, "c": 19.246}, "sites": [["Li", "3a", 0, 0, 0], ["Li", "9e", 0.5, 0, 0], ["Sc", "9d", 0.5, 0, 0.5], ["Pu", "3b", 0, 0, 0.5], ["Se", "6c", 0, 0, 0.2464], ["Se", "18h", 0.1589, 0.8411, 0.0846]], "relaxed_in": "r²SCAN", "starting_structure": "a calculated one from the Alexandria database"}, "values": {"magnetic_order": "ferromagnetic", "kind_of_order_is_decided_in_this_method": false, "net_moment_μB_per_formula_unit": 5.0, "magnetisation_T": 0.17, "site_moments_μB": {"Pu": 4.75}, "with_spin_orbit": {"sizes_of_spin_moments_μB": {"Pu": 4.56}, "net_spin_moment_μB_per_formula_unit": 4.85}, "without_it_on_the_same_k_points": {"sizes_of_spin_moments_μB": {"Pu": 4.74}, "net_spin_moment_μB_per_formula_unit": 5.0}, "list_of_orders_from_another_structure_or_filling": [{"order": "spins opposed in 2/3 of the Pu–Pu pairs at 7.86 Å", "energy_meV_per_magnetic_atom": -234}, {"order": "spins opposed in 1/3 of the Pu–Pu pairs at 7.86 Å", "energy_meV_per_magnetic_atom": -234}, {"order": "parallel spins", "energy_meV_per_magnetic_atom": 0}, {"order": "spins opposed in all of the Pu–Pu pairs at 7.86 Å", "energy_meV_per_magnetic_atom": 4.8}]}, "ground_state": {"method": "r²SCAN", "program": "dft", "energy_above_hull_meV_per_atom": 15}, "notes_on_the_results": {"notes": ["By their coarse meshes of k-points, the list's energies can be several meV off.", "The magnetic order is undecided, since the lowest states are too close to rank with confidence. One of them has opposed spins and no net moment, and the values are for another.", "No state is clearly lower than this one, of those found from six collinear starts. The list's distances and energies, per Pu, are from rougher runs with fewer k-points, on the structure to which parallel spins first relaxed. With the two compared states relaxed and with the full k-points, the best other state lies 0.3 meV per Pu lower. That is so slight that parallel spins are shown by convention. In the list, the states at 0 and +4.8 are metals.", "Parallel spins gain 232 meV per Pu on leaving the crystal's symmetry, under which the electrons share a degenerate level's orbitals equally. That comes from filling some of those orbitals rather than others, together with the distortion, and mostly from the filling if the atoms hardly move.", "Spin–orbit coupling, which the search of orders leaves out, splits an f shell's levels by itself, so the real crystal may gain nothing by distorting.", "The list is from before parallel spins gained 232 meV per Pu, so its differences hold much of that gain, and aren't couplings of the spins."]}}